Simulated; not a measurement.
{"formula": "CsLiHgTe2", "space_group": "I-4m2", "property": "point defect", "of": {"defect": "N on Te's site"}, "method": {"name": "r²SCAN+rVV10 supercell at one k-point, searched from several starting structures in PBEsol, corrected for its size, and set against HSE06's band edges", "program": "VASP 6.6.1, with our DFT code for the band edges and the permittivity, and pydefect 0.10.1 for the correction", "known_error": "Twenty-four acceptors' levels were 0.26 eV from measured ones on average, and mostly too deep; formation energies were 0.5 eV off for Schottky and Frenkel pairs, nearly all in halides, and a like calculation of neutral oxygen vacancies was 0.8 eV off."}, "notes": ["Charges from +1 to −1 were calculated, in a supercell of 50 atoms whose images lie 10.7 Å apart. There, at one mean-value k-point, away from Γ, VASP relaxed nine defect structures with PBEsol, and then, with r²SCAN+rVV10, the best at each charge that the defect held. A relaxation stops, often at its first step in the second functional, once it is predicted to gain under 4 meV more in the first or 8 meV in the second, and that gain is counted. One that runs out of steps may have up to 50 meV left. The size correction (after Kumagai and Oba) uses a static permittivity of 10.1 to 13.8 by axis.", "N₂ is taken as no richer than at 1000 K and 1 bar, and all else is at 0 K.", "The remaining notes are on the crystal's structure and ground state.", "Without spin–orbit coupling, a narrow gap in r²SCAN+rVV10 of a compound of Sb, Te, Hg or Tl can be too wide as well as too narrow.", "With spin–orbit coupling a gap in r²SCAN+rVV10 is usually too narrow, so it needn't be nearer the real one than the gap without."], "caution": "Some of these results are doubtful; see the notes after them.", "structure": {"cell": {"a": 4.621, "c": 15.528}, "sites": [["Cs", "2a", 0, 0, 0], ["Li", "2c", 0, 0.5, 0.25], ["Hg", "2d", 0, 0.5, 0.75], ["Te", "4e", 0, 0, 0.3593]], "relaxed_in": "r²SCAN+rVV10", "starting_structure": "a guess, made by putting other elements into another crystal's structure, and relaxing or resizing it with learned potentials"}, "values": {"host_band_gap_eV": 1.5, "stable_charges": [0, -1], "transition_levels": [{"charges": "0/-1", "above_valence_band_eV": 0.96, "below_conduction_band_eV": 0.54}], "formation_energy_with_fermi_level_at_valence_band_top_eV": {"+1": 4.32, "0": 4.12, "-1": 5.08}, "formation_energy_with_fermi_level_in_mid_gap_eV": 4.12, "growth_for_these_energies": {"favours_the_defect": "most", "chemical_potentials_from_elements_at_0_K_eV": {"N": -1.03, "Te": -0.8}, "in_equilibrium_with": ["elemental Hg", "N₂ gas at 1000 K and 1 bar", "solid CsLiTe (structure by analogy)"]}, "unpaired_electrons": {"0": 1, "-1": 0}, "capture_of_a_carrier": {"charge_before": -1, "captures": "hole", "zero_phonon_line_eV": 0.96, "relaxation_energy_eV": 0.57, "mean_phonon_energy_meV": 17, "huang_rhys_factor": 34.0, "classical_barrier_to_nonradiative_capture_eV": 0.07, "emission_peak_if_radiative_eV": null, "emission_width_at_300_K_eV": null}}, "ground_state": {"method": "r²SCAN+rVV10", "program": "our DFT code", "energy_above_hull_meV_per_atom": 0, "magnetic_order": "none"}, "notes_on_the_results": {"notes": ["Aligned by the mean electrostatic potential, HSE06's valence-band top lies 0.23 eV below r²SCAN+rVV10's, and its conduction-band bottom 0.17 eV above r²SCAN+rVV10's, whose gap is 1.10 eV with the supercell's settings. These values leave out spin–orbit coupling, which narrows the ground state's gap by 0.22 eV. Unless it is said below, a deep level stays put while those edges move, so its depth changes by that edge's shift.", "No positive state was found to be stable in the gap (though the crossing (+1/0) lies only 0.19 eV inside the valence band).", "At a charge of −1, it has 2 Li at 2.09 Å, 2 Hg at 2.22 Å and 3 Cs at 4.01 to 4.12 Å, where Te had 2 Li at 2.87 Å, 2 Hg at 2.87 Å and 4 Cs at 3.93 Å (of which 1 Cs is now 4.14 Å away), and lies 0.4 Å off the site. At a charge of 0, with one unpaired electron and 85% of the atoms' spin on one N, it has 2 Li at 2.06 Å and 2 Hg at 2.23 Å, where Te had 2 Li at 2.87 Å, 2 Hg at 2.87 Å and 4 Cs at 3.93 Å (of which 4 Cs are now 4.65 to 4.69 Å away), and lies 1.1 Å off the site.", "At a charge of −1 the defect can capture a hole from the valence-band top, which frees 0.96 eV. The atoms then move, by 7.5 amu^½ Å in mass-weighted distance, and give 0.57 eV to phonons, so the emission peaks at 0.39 eV. Of that relaxation, 0.11 eV is the correction for the cell's size, mostly for the ions' polarisation beyond it. The motion and its forces are only those within the cell. By the forces that set off that motion, the phonons' mean energy is 17 meV, and so the Huang–Rhys factor is 34. That makes the band 0.23 eV wide at half its height in the cold, and 0.41 eV at 300 K. The two states' parabolas cross 0.07 eV up, which is the classical barrier to capture without light. Any error in HSE06's gap passes into these energies. Stiff modes rule the phonons' mean energy, so the Huang–Rhys factor is a lower bound. By these energies so much of what the capture frees goes to phonons that it would hardly give light, so its peak and width are only for information. In our tests in GaN, this method's emission peaks were 0.15 to 0.9 eV too low.", "At a charge of +1, where it isn't stable, the last carriers may be the band's own, which only so small a cell holds near the defect. Only the nearest neighbours are listed, so longer bonds may be left out.", "The remaining notes are on the crystal's structure and ground state.", "Learned potentials relaxed some other structures of this formula and put them higher, and DFT didn't calculate them, so one may still be lower."]}, "run_times": {"this_property": ["Our DFT code, r²SCAN single point, 2 runs (5 atoms): 5 s (75 k-points) and 7 s (243 k-points) on 4 vCPUs (Intel Xeon).", "Our DFT code, r²SCAN single point with band energies, 3 runs (5 atoms): from 9 s (75 k-points, bands at 3 k-points) to 16 s (75 k-points, bands at 54 k-points) on 4 vCPUs (Intel Xeon), summing to 36 s.", "Our DFT code, HSE06 single point (5 atoms, 147 k-points): 51 s on 16 vCPUs (Intel Xeon).", "Our DFT code, r²SCAN DFPT Γ-point phonons, permittivity and Born charges with their ground state (5 atoms, 147 k-points, 588-point k-mesh for the density and further k-points of its own for the field's response): 61 s on 16 vCPUs (Intel Xeon).", "pydefect, finite-size charge corrections, 10 runs: 2 to 3 s each on 4 vCPUs (AMD EPYC), summing to 25 s.", "Its runs, timed or not, include those on the perfect crystal, and any on an element, but not those behind its hull of competing phases."]}}